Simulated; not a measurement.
{"formula": "Ni5Al3", "space_group": "Cmmm", "property": "lattice thermal conductivity", "of": {"temperature_K": 300}, "method": {"name": "the phonons' Boltzmann equation with three-phonon, four-phonon and isotope scattering but none by electrons, and wave-like tunnelling between branches, on forces from r²SCAN", "program": "The DFT code, phono3py 4.13 and FourPhonon 1.3, with our own scripts for the force constants", "known_error": "In our test on six metals, against the lattice's part in published calculations that have the electrons' scattering, three came within 15% and three were about 2 to 4 times too high, and four carbides and nitrides that we checked for their high values were 4 to 9 times too high."}, "notes": ["The conductivity is a mean over directions, for the perfect lattice as it is at 0 K, whether or not that survives to this temperature.", "The force constants were fitted to the forces in 140 randomly displaced supercells, without the long-range forces of Born charges, which need a gap.", "In r²SCAN the crystal has no gap, or one of under 0.1 eV. Heat that electrons carry, which is most of a good metal's, is left out, and so is their scattering of phonons. In our test, InAs, InSb and black phosphorus, whose calculated gaps are under 0.1 eV, came within 13% of their measured conductivities. Cu, TiC and θ-TaN came within 15% of the lattice's part in published calculations that have that scattering, but W was 4 times as high. Al was about 2 to 3.5 times as high as published even without it.", "The strongest bonds set the cubic forces' share, which says little of a loosely held atom.", "The carriers' medians are weighted by the heat that each mode carries, and that of the free path needn't be the product of the other two. These medians follow whichever modes still carry the heat, so more scattering can raise them.", "Branches are counted from the lowest at each wavevector.", "The phonons' mesh has 1,274 wavevectors, and a listed mode's share of the heat is that of all its equivalent wavevectors together. The modes nearest Γ also stand for the longer waves that the mesh misses, so their shares, and those of the lowest frequencies, depend on the mesh.", "Tunnelling between branches is in the conductivity, and is left out of the shares of the heat and of the medians. Tunnelling isn't calculated again for any figure in grains, with one isotope or without four-phonon scattering.", "The grains' walls are taken to scatter every phonon.", "The heat capacity and the diffusivity too are the vibrations' alone.", "The supercells' electrons are smeared by 0.2 eV, which weakens any anomaly that comes from the Fermi surface.", "Wavevectors q are in the reciprocal axes of the conventional cell."], "values": {"conductivity_W_per_m_K": 12, "conductivity_by_axis_W_per_m_K": {"a": 13, "b": 13, "c": 11}, "isotopically_pure_conductivity_W_per_m_K": 13, "conductivity_in_100_nm_grains_W_per_m_K": 8.9, "lattice_thermal_diffusivity_mm2_per_s": 3.8, "isochoric_heat_capacity_MJ_per_m3_K": 3.24, "heat_carriers": {"median_free_path_nm": 29, "median_speed_km_per_s": 3.6, "median_lifetime_ps": 7.4, "percent_of_heat_capacity_that_carries_half_the_heat": 2.0}, "frequency_below_which_heat_is_carried_cm-1": {"50%": 101, "90%": 178}, "percent_of_heat_by_frequency_cm-1": {"0 to 50": 16, "50 to 75": 13, "75 to 100": 20, "100 to 125": 19, "125 to 150": 13, "150 to 175": 8, "175 to 200": 5, "200 to 225": 3, "over 225": 3}, "percent_of_heat_by_branch": {"1": 27, "2": 20, "3": 30, "4": 6, "5": 4, "6": 3, "7 to 24": 11}, "modes_that_carry_the_most_heat": [{"branch": 3, "at": "q = (1/7, 0, 0)", "equivalent_wavevectors": 2, "frequency_cm-1": 42, "speed_km_per_s": 5.7, "lifetime_ps": 67, "percent_of_heat": 2.6}, {"branch": 3, "at": "q = (0, 0, 1/13)", "equivalent_wavevectors": 2, "frequency_cm-1": 44, "speed_km_per_s": 6.3, "lifetime_ps": 51, "percent_of_heat": 2.3}, {"branch": 3, "at": "q = (0, 1/7, 0)", "equivalent_wavevectors": 2, "frequency_cm-1": 41, "speed_km_per_s": 6.2, "lifetime_ps": 57, "percent_of_heat": 2.3}, {"branch": 3, "at": "q = (0, 1/7, 1/13)", "equivalent_wavevectors": 4, "frequency_cm-1": 63, "speed_km_per_s": 6.5, "lifetime_ps": 29, "percent_of_heat": 2.3}, {"branch": 3, "at": "q = (1/7, 1/7, 1/13)", "equivalent_wavevectors": 8, "frequency_cm-1": 84, "speed_km_per_s": 6.6, "lifetime_ps": 13, "percent_of_heat": 2.0}, {"branch": 3, "at": "q = (1/7, 1/7, 0)", "equivalent_wavevectors": 4, "frequency_cm-1": 68, "speed_km_per_s": 6.8, "lifetime_ps": 14, "percent_of_heat": 1.3}, {"branch": 3, "at": "q = (1/7, 0, 1/13)", "equivalent_wavevectors": 4, "frequency_cm-1": 68, "speed_km_per_s": 6.5, "lifetime_ps": 15, "percent_of_heat": 1.3}, {"branch": 3, "at": "q = (1/7, 2/7, 1/13)", "equivalent_wavevectors": 8, "frequency_cm-1": 111, "speed_km_per_s": 6.1, "lifetime_ps": 10, "percent_of_heat": 1.1}], "heat_capacity_weighted_anharmonic_linewidth_percent_of_frequency": 1.2, "cubic_forces_at_classical_thermal_displacements_percent_of_harmonic": 15, "four_phonon_percent_of_heat_carrying_phonons_scattering": 5, "tunnelling_percent_of_conductivity": 3}, "structure": {"cell": {"a": 6.593, "b": 7.385, "c": 3.726}, "sites": [["Ni", "2a", 0, 0, 0], ["Ni", "4e", 0.25, 0.25, 0], ["Ni", "4h", 0.2765, 0, 0.5], ["Al", "2b", 0.5, 0, 0], ["Al", "4j", 0, 0.2206, 0.5]], "relaxed_in": "r²SCAN", "starting_structure": "a calculated one from the Materials Project"}, "ground_state": {"method": "r²SCAN", "program": "dft", "energy_above_hull_meV_per_atom": 0, "magnetic_order": "none"}, "notes_on_the_results": {"notes": ["The conductivity would be 6% higher without four-phonon scattering, and 1% lower in the relaxation-time approximation.", "Our own correction for the longest sound waves, which phono3py's mesh samples poorly, gives 8% of the conductivity.", "A separate calculation of its harmonic spectrum, by frozen waves, found no imaginary mode at its own wavevectors."]}, "run_times": {"this_property": ["Drawing of randomly displaced supercells: 1 s on 4 vCPUs (AMD EPYC).", "r²SCAN single point, 144 runs: from 14 s (24 atoms, 60 k-points) to 2.0 min (40 atoms, 98 k-points) on 16 vCPUs, summing to 1.7 h.", "phono3py and FourPhonon, phonon Boltzmann transport with three-phonon scattering and randomly sampled four-phonon processes, after a fit of force constants to given forces (8 atoms, 1,274 three-phonon q-points): 3.6 min on 16 vCPUs (Intel Xeon).", "Together these used 29 vCPU-hours."]}}